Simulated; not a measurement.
{"material": "amorphous SiO₂/largely crystalline HfO₂ with an oxide layer of 50% Al and 50% Ge", "family": "dipole layers between amorphous silica and largely crystalline hafnia", "design": {"dopant": "Ge", "codopant": "Al", "share": 50}, "added_cations_1e14_per_cm2": {"Al": 3.63, "Ge": 3.63}, "method": "Learned potentials made this structure. NEP89 quenched the two films, and PET-MAD relaxed them, and then, with every mass set to 25 u, melted the middle of the stack at 5000 K, held it at 3200 K for 4.5 ps, cooled it to 1400 K in 9 ps and then to 100 K, and relaxed it. r²SCAN at 500 eV (PAW, Γ point, dipole correction) then relaxed it for up to 12 steps, towards 0.12 eV/Å. Atoms tagged 0 stayed where the potentials put them, and those tagged 2 moved as one body. The undoped stacks' and crystalline oxides' values were calculated beforehand in the DFT code, with the same PAW files. A threshold shift is the vacuum step of a blank, which is the same stack with a layer of HfO₂, less this stack's.", "check_against_measurements": "This method missed its check: for six elements, differences between mean shifts were 0.32 V off, where 0.25 was allowed and predicting no change gives 0.44. That supports a large change's direction, and not its size. The other quantities are unchecked. Measured with Al alone, in other stacks: +40 mV for each 10¹⁴/cm² (Suarez-Segovia et al., IEEE Electron Device Letters), and +0.12 V for 0.56 nm of its oxide (Zheng et al., IEEE Transactions on Electron Devices, 2022). No measured shift was compared for Ge.", "limits": "There is no silicon channel, gate metal or fixed charge, and the layer was put at the interface by hand. The potentials have no explicit long-range electrostatics. PET-MAD's energies favour large dipoles more than r²SCAN's do, so it probably exaggerates differences between layers. The slab's free faces can set its gap. The melt's height is fixed by an assumed volume for each oxide, which the added thickness mostly repeats.", "note": "This is one small glass. Its step scatters from glass to glass by 0.6 to 1.2 V, depending on the layer, so only the mean of many is a prediction. A state's shares are as the DFT code divides it among the atoms, and another division would give other shares.", "zero_of_the_shifts": "The blank only adds HfO₂ to HfO₂, which should shift nothing, yet its vacuum step lies 0.26 ± 0.05 V from that of the stack with no layer, for an unknown cause. So the zero of these shifts is unsure by about that much, and those from the blank were mostly more negative than the measured ones.", "threshold_shift_of_all_cells_V": {"mean": 0.237, "standard_error": 0.084, "cells": 124, "mean_from_the_stack_with_no_layer": 0.502}, "r2SCAN": {"vacuum_step_hafnia_less_silica_eV": -2.234, "slab_gap_eV": 3.856, "highest_filled_state_shares": {"O": 0.96, "Si": 0.03, "Hf": 0.0, "Ge": 0.0, "Al": 0.01}, "lowest_empty_state_shares": {"O": 0.4, "Si": 0.0, "Hf": 0.6, "Ge": 0.0, "Al": 0.0}, "threshold_shift_V": 0.544, "largest_force_left_eV_per_angstrom": 0.046, "dopants": {"Al": {"effective_coordination_number": 3.91, "oxygen_bond_angstrom": 1.777, "share_of_its_oxygens_on_Si": 0.25, "share_of_its_oxygens_on_Hf": 0.62}, "Ge": {"effective_coordination_number": 3.91, "oxygen_bond_angstrom": 1.757, "share_of_its_oxygens_on_Si": 0.27, "share_of_its_oxygens_on_Hf": 0.53}}, "Si_O_Si_bridges": 44, "oxygens_on_one_Si": 8, "O_O_bonds": 0}, "structure_from_the_learned_potentials": {"cell_angstrom": [10.5, 10.5, 29.0], "elements": "O O O O O O O O O Si O O Si Si O Si Si Si O O O O O O O Si O O O O O Si O O O O O O O O O O Si Si Si O Si O O O Si O O O Si Si O O Si Si Si O Si O Si Si O O Si O Si Si O Hf O O O O O O O Hf Hf O O O Hf Hf O Hf O O O Hf Hf O Hf O O O Hf O O O O O O Hf O O O O Hf O O Hf O Hf Hf O O O O Hf O Hf O O O O O Hf O Hf Hf O Hf Hf O Hf O Hf O O O Ge O Al O O O O O Ge O Al O Ge Ge O O Al O O O Al", "tags": "1001000100101011101011011101100011011110001100100000001011101111101100002221211212211121211222111111121212112122211111221221121112222212212221221111111111111111111111", "positions_angstrom": [[2.409, 2.395, 10.288], [7.977, 2.748, 7.063], [0.426, 9.484, 7.645], [1.186, 0.279, 10.806], [2.584, 2.646, 5.935], [4.185, 0.449, 6.397], [9.515, 9.741, 5.459], [1.674, 6.789, 14.187], [2.039, 4.202, 7.962], [7.746, 1.691, 8.258], [9.847, 10.284, 12.499], [6.371, 1.012, 7.802], [2.272, 0.901, 9.732], [0.568, 9.525, 6.019], [5.642, 4.621, 13.38], [5.26, 4.974, 9.83], [2.428, 8.236, 13.857], [9.56, 9.828, 8.433], [5.414, 0.826, 10.392], [1.297, 8.131, 5.522], [8.674, 6.187, 10.237], [3.306, 10.164, 9.828], [8.597, 4.931, 5.822], [8.244, 8.235, 11.835], [7.498, 2.219, 9.808], [2.903, 3.798, 10.908], [0.085, 3.268, 6.434], [7.814, 5.754, 12.636], [5.717, 5.966, 11.025], [8.351, 9.051, 7.678], [9.152, 0.88, 8.263], [5.559, 10.349, 7.055], [2.759, 3.862, 12.476], [10.238, 6.648, 12.382], [2.138, 6.81, 7.697], [1.34, 1.497, 13.178], [9.543, 9.402, 9.97], [6.493, 2.313, 12.486], [2.064, 5.111, 10.253], [9.245, 4.48, 8.405], [2.243, 1.184, 8.088], [7.773, 6.522, 7.773], [8.765, 6.713, 11.75], [5.087, 8.556, 12.521], [9.147, 3.828, 6.897], [1.614, 5.299, 5.639], [6.349, 3.234, 13.871], [8.038, 7.598, 5.436], [1.598, 0.23, 5.686], [6.657, 4.666, 9.032], [1.607, 3.85, 6.443], [4.051, 5.562, 8.955], [10.165, 6.702, 6.802], [6.602, 9.758, 5.915], [6.731, 1.483, 11.074], [1.216, 6.734, 6.362], [0.263, 4.097, 13.635], [5.767, 7.261, 13.209], [4.876, 9.881, 9.832], [2.69, 1.112, 6.518], [6.201, 5.869, 12.559], [3.514, 8.244, 12.656], [8.844, 9.672, 11.412], [5.332, 8.781, 10.93], [0.927, 0.168, 12.437], [8.066, 5.465, 8.953], [4.52, 3.729, 10.534], [7.64, 0.203, 11.393], [8.619, 6.443, 6.4], [5.19, 9.317, 8.286], [2.451, 5.576, 8.71], [8.099, 9.102, 6.066], [5.532, 3.967, 21.747], [4.063, 7.468, 23.134], [2.767, 2.221, 23.509], [1.688, 5.847, 19.898], [5.209, 9.217, 23.56], [4.281, 5.587, 16.249], [7.817, 8.222, 14.741], [8.062, 3.969, 21.557], [2.426, 3.486, 15.199], [6.649, 5.717, 22.038], [1.398, 2.221, 22.034], [1.644, 2.216, 19.781], [6.924, 5.864, 19.733], [3.911, 3.281, 17.541], [1.4, 9.219, 22.032], [8.694, 7.346, 16.187], [10.46, 2.217, 23.561], [2.962, 0.456, 19.43], [10.033, 7.134, 17.966], [2.768, 9.222, 23.507], [2.766, 5.724, 23.508], [4.062, 0.468, 23.137], [8.175, 3.876, 19.323], [6.498, 3.908, 18.071], [2.91, 3.924, 19.358], [4.67, 7.572, 17.755], [10.477, 1.701, 15.925], [9.499, 0.375, 17.792], [5.685, 9.402, 18.147], [2.813, 7.469, 21.55], [1.693, 9.114, 19.855], [5.207, 5.717, 23.56], [1.214, 4.162, 18.078], [8.017, 5.72, 23.513], [6.925, 2.21, 19.946], [5.505, 2.138, 18.365], [0.282, 3.97, 21.748], [6.973, 9.224, 19.886], [0.284, 7.47, 21.747], [10.461, 9.219, 23.56], [9.313, 7.469, 23.14], [9.525, 9.163, 19.568], [6.894, 0.606, 18.032], [5.94, 5.885, 17.879], [2.107, 7.535, 17.715], [0.496, 9.154, 18.146], [4.061, 3.967, 23.138], [8.063, 0.469, 21.555], [7.343, 7.718, 17.828], [8.019, 2.221, 23.514], [8.064, 7.468, 21.555], [0.271, 2.257, 17.921], [9.433, 5.482, 19.649], [6.65, 2.22, 22.04], [4.188, 5.565, 19.215], [4.207, 9.194, 19.662], [3.202, 8.402, 15.266], [2.812, 0.47, 21.551], [5.534, 0.47, 21.747], [9.315, 0.468, 23.138], [0.284, 0.469, 21.743], [1.398, 5.721, 22.034], [3.21, 7.434, 19.458], [5.209, 2.218, 23.564], [6.65, 9.219, 22.037], [8.281, 0.446, 19.466], [5.536, 7.468, 21.746], [9.312, 3.968, 23.141], [8.018, 9.222, 23.512], [8.45, 7.404, 19.522], [2.81, 3.97, 21.553], [10.46, 5.72, 23.562], [1.525, 0.416, 17.965], [3.952, 3.836, 15.831], [7.759, 3.441, 14.615], [8.55, 4.369, 15.83], [7.448, 5.675, 16.438], [9.164, 3.699, 17.394], [9.433, 2.247, 19.492], [9.674, 5.809, 15.256], [4.359, 0.485, 17.95], [0.297, 5.78, 13.787], [7.956, 0.426, 15.06], [3.424, 7.22, 16.475], [10.039, 9.094, 16.166], [9.452, 0.305, 15.944], [6.76, 9.616, 14.785], [4.166, 2.264, 19.825], [5.267, 2.853, 15.107], [0.406, 5.66, 18.663], [1.479, 9.434, 13.375], [5.729, 9.806, 13.38], [5.786, 9.422, 16.172], [1.71, 3.11, 13.63]]}, "structure_after_r2SCAN": {"cell_angstrom": [10.5, 10.5, 29.0], "elements": "O O O O O O O O O Si O O Si Si O Si Si Si O O O O O O O Si O O O O O Si O O O O O O O O O O Si Si Si O Si O O O Si O O O Si Si O O Si Si Si O Si O Si Si O O Si O Si Si O Hf O O O O O O O Hf Hf O O O Hf Hf O Hf O O O Hf Hf O Hf O O O Hf O O O O O O Hf O O O O Hf O O Hf O Hf Hf O O O O Hf O Hf O O O O O Hf O Hf Hf O Hf Hf O Hf O Hf O O O Ge O Al O O O O O Ge O Al O Ge Ge O O Al O O O Al", "tags": "1001000100101011101011011101100011011110001100100000001011101111101100002221211212211121211222111111121212112122211111221221121112222212212221221111111111111111111111", "positions_angstrom": [[2.399, 2.347, 10.303], [7.977, 2.748, 7.063], [0.426, 9.484, 7.645], [1.087, 0.249, 10.683], [2.584, 2.646, 5.935], [4.185, 0.449, 6.397], [9.515, 9.741, 5.459], [1.712, 6.606, 14.019], [2.039, 4.202, 7.962], [7.746, 1.691, 8.258], [9.782, 10.325, 12.448], [6.371, 1.012, 7.802], [2.248, 0.871, 9.702], [0.568, 9.525, 6.019], [5.603, 4.578, 13.346], [5.257, 4.955, 9.808], [2.376, 8.089, 13.613], [9.56, 9.828, 8.433], [5.358, 0.796, 10.33], [1.297, 8.131, 5.522], [8.642, 6.183, 10.242], [3.26, 10.116, 9.846], [8.597, 4.931, 5.822], [8.198, 8.232, 11.833], [7.473, 2.223, 9.794], [2.914, 3.759, 10.874], [0.085, 3.268, 6.434], [7.774, 5.766, 12.652], [5.692, 5.935, 11.019], [8.351, 9.051, 7.678], [9.152, 0.88, 8.263], [5.559, 10.349, 7.055], [2.794, 3.795, 12.453], [10.21, 6.634, 12.319], [2.138, 6.81, 7.697], [1.431, 1.329, 13.083], [9.512, 9.35, 9.957], [6.389, 2.261, 12.384], [2.071, 5.086, 10.255], [9.245, 4.48, 8.405], [2.243, 1.184, 8.088], [7.773, 6.522, 7.773], [8.717, 6.715, 11.742], [5.002, 8.464, 12.378], [9.147, 3.828, 6.897], [1.614, 5.299, 5.639], [6.269, 3.147, 13.755], [8.038, 7.598, 5.436], [1.598, 0.23, 5.686], [6.657, 4.666, 9.032], [1.607, 3.85, 6.443], [4.051, 5.562, 8.955], [10.165, 6.702, 6.802], [6.602, 9.758, 5.915], [6.674, 1.446, 10.997], [1.216, 6.734, 6.362], [0.212, 3.964, 13.341], [5.664, 7.222, 13.186], [4.834, 9.848, 9.798], [2.69, 1.112, 6.518], [6.159, 5.84, 12.55], [3.437, 8.087, 12.394], [8.792, 9.658, 11.372], [5.331, 8.696, 10.814], [0.887, 0.069, 12.306], [8.066, 5.465, 8.953], [4.523, 3.689, 10.481], [7.573, 0.162, 11.32], [8.619, 6.443, 6.4], [5.19, 9.317, 8.286], [2.451, 5.576, 8.71], [8.099, 9.102, 6.066], [5.484, 3.869, 21.42], [4.014, 7.37, 22.807], [2.719, 2.123, 23.182], [1.622, 5.766, 19.578], [5.161, 9.119, 23.233], [4.207, 5.489, 15.971], [7.751, 8.168, 14.524], [8.014, 3.871, 21.23], [2.277, 3.377, 15.08], [6.601, 5.619, 21.711], [1.35, 2.122, 21.708], [1.592, 2.116, 19.46], [6.873, 5.783, 19.413], [3.836, 3.2, 17.291], [1.351, 9.121, 21.705], [8.667, 7.258, 15.906], [10.412, 2.119, 23.234], [2.912, 0.37, 19.105], [9.997, 7.043, 17.674], [2.72, 9.124, 23.18], [2.718, 5.626, 23.181], [4.014, 0.369, 22.81], [8.126, 3.772, 19.011], [6.443, 3.816, 17.764], [2.86, 3.835, 19.053], [4.619, 7.46, 17.465], [10.42, 1.616, 15.6], [9.443, 0.298, 17.458], [5.625, 9.304, 17.861], [2.764, 7.371, 21.223], [1.636, 9.02, 19.535], [5.159, 5.619, 23.233], [1.16, 4.07, 17.783], [7.969, 5.622, 23.187], [6.879, 2.114, 19.625], [5.449, 2.043, 18.056], [0.234, 3.872, 21.421], [6.93, 9.113, 19.576], [0.235, 7.372, 21.42], [10.413, 9.121, 23.233], [9.265, 7.371, 22.813], [9.477, 9.081, 19.234], [6.837, 0.503, 17.731], [5.898, 5.793, 17.572], [2.06, 7.463, 17.393], [0.459, 9.065, 17.818], [4.013, 3.869, 22.811], [8.014, 0.371, 21.228], [7.312, 7.652, 17.508], [7.971, 2.123, 23.188], [8.016, 7.37, 21.229], [0.225, 2.168, 17.596], [9.377, 5.384, 19.34], [6.602, 2.121, 21.713], [4.131, 5.472, 18.936], [4.148, 9.098, 19.356], [3.169, 8.344, 14.989], [2.764, 0.372, 21.224], [5.486, 0.371, 21.421], [9.267, 0.37, 22.811], [0.236, 0.371, 21.417], [1.35, 5.623, 21.707], [3.153, 7.337, 19.139], [5.161, 2.12, 23.237], [6.602, 9.121, 21.71], [8.239, 0.353, 19.136], [5.488, 7.37, 21.42], [9.264, 3.87, 22.814], [7.97, 9.124, 23.186], [8.409, 7.32, 19.204], [2.762, 3.871, 21.226], [10.412, 5.621, 23.235], [1.475, 0.324, 17.646], [3.845, 3.753, 15.59], [7.693, 3.294, 14.468], [8.521, 4.285, 15.585], [7.416, 5.587, 16.158], [9.129, 3.61, 17.126], [9.391, 2.141, 19.181], [9.677, 5.674, 15.049], [4.302, 0.398, 17.645], [0.309, 5.635, 13.604], [7.859, 0.355, 14.816], [3.375, 7.129, 16.167], [9.998, 9.01, 15.852], [9.399, 0.218, 15.616], [6.674, 9.543, 14.548], [4.122, 2.163, 19.528], [5.161, 2.732, 14.945], [0.341, 5.554, 18.352], [1.366, 9.228, 13.124], [5.592, 9.762, 13.193], [5.68, 9.315, 15.905], [1.659, 2.977, 13.477]]}, "run_times": ["melt and quench of 2 cells with the learned potential PET-MAD, 64 runs (166 atoms): 2,075 to 5,449 s each on 4 vCPUs (AMD EPYC, Intel Xeon).", "r²SCAN relaxation, 128 runs (166 atoms): 101 to 726 s each on 16 vCPUs (AMD EPYC, Intel Xeon).", "HSE06 single point, 4 runs (166 atoms): 355 to 490 s each on 16 vCPUs (AMD EPYC)."]}